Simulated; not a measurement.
{"formula": "ScCoIr2Ga4", "space_group": "R-3m", "property": "orbital make-up of the electronic states", "method": {"name": "r²SCAN, with Löwdin's projections of the states", "program": "our DFT code", "known_error": "In our tests on 61 crystals, our DFT code and VASP agreed within 0.05 eV on a centre and 1 point on a share nine times in ten, but another choice of orbitals often changes a share by 10 to 60% of itself, and typically moves a centre by 0.1 eV, or by 0.3 for an early metal's d and 0.7 for a metal's p."}, "notes": ["Our DFT code projects the states on free atoms' orbitals, made orthogonal by Löwdin's method, and our own script averages over energy, so counts and shares are approximate.", "A shell's centre is the mean energy of the middle 80% of its filled states, over all its element's atoms, and its marks are the means around their 10% and 90% points. Its count includes its share of the bonds, so a formally empty shell has one too.", "Energies are from the Fermi level, and states are counted down to −12 eV, or −17 for Sc 3d, Ga 4s and Ga 4p. A shell may have gaps between its marks, so its centre is a mean and needn't be a level. Weight in a distant band can pull a mark far out, and the centre too.", "Densities of states are of both spins, and are converged to about 5%, except beside narrow peaks and in dips. Those at the Fermi level are averaged over about 0.1 eV, so beside a steep edge they take in its tail.", "The rest of the states lies in shells that aren't named, such as most elements' outer s, or in no orbital, as between the atoms. Most metals' empty p shells aren't projected on, so their neighbours' counts and shares take in part of that weight.", "The d shell of Sc is wide enough to take in part of the neighbours' states, so its weight in the filled states and at the Fermi level can be too high.", "These states are calculated without spin–orbit coupling, which would split Ir 5d.", "The remaining notes are on the crystal's structure and ground state.", "r²SCAN puts the magnetic metals Cr, Fe and Co too low in energy beside many of their compounds, so one that has been made can seem unstable, most of all where that element is among its competing phases.", "r²SCAN can give a metal moments that are too large, or that the real one lacks, and can choose the wrong order."], "caution": "The crystal's structure or ground state is in some doubt; see the notes after the results.", "values": {"filled_shells": {"Sc 3d": {"electrons_per_atom": 1.9, "centre_eV": -2.23, "lower_mark_eV": -6.2, "upper_mark_eV": -0.3}, "Co 3d": {"electrons_per_atom": 7.9, "centre_eV": -2.19, "lower_mark_eV": -4.3, "upper_mark_eV": -0.9}, "Ir 5d": {"electrons_per_atom": 8.1, "centre_eV": -3.1, "lower_mark_eV": -5.6, "upper_mark_eV": -1.3}, "Ga 4s": {"electrons_per_atom": 1.1, "centre_eV": -7.48, "lower_mark_eV": -10.4, "upper_mark_eV": -2.9}, "Ga 4p": {"electrons_per_atom": 2.2, "centre_eV": -4.25, "lower_mark_eV": -8.7, "upper_mark_eV": -1.0}}, "states_at_the_fermi_level_per_eV_per_atom": 0.48, "mean_states_per_eV_per_atom_in_ranges_from_the_fermi_level": {"−1.5 to 0 eV": 0.55, "−0.3 to 0 eV": 0.42, "0 to 0.3 eV": 0.43, "0 to 1.5 eV": 0.47}, "shares_at_the_fermi_level_percent": {"Ir 5d": 28, "Ga 4p": 26, "Sc 3d": 24, "Co 3d": 12, "Ga 4s": 5, "the rest": 5}, "states_at_the_fermi_level_per_eV_per_atom_of_its_element": {"Sc 3d": 0.94, "Co 3d": 0.47, "Ir 5d": 0.54, "Ga 4s": 0.045, "Ga 4p": 0.25}}, "structure": {"cell": {"a": 4.177, "c": 23.696}, "sites": [["Sc", "3a", 0, 0, 0], ["Co", "3b", 0, 0, 0.5], ["Ir", "6c", 0, 0, 0.2438], ["Ga", "6c", 0, 0, 0.133], ["Ga", "6c", 0, 0, 0.3943]], "relaxed_in": "r²SCAN", "starting_structure": "a calculated one from the Alexandria database"}, "ground_state": {"method": "r²SCAN", "program": "our DFT code", "energy_above_hull_meV_per_atom": 104, "magnetic_order": "antiferromagnetic"}, "notes_on_the_results": {"notes": ["Within 1.5 eV of the Fermi level the density of states, per eV and atom and averaged over about 0.1 eV, is highest (1.07) at −1.45 eV. Within 1.5 eV of the Fermi level it is lowest (0.29) at −0.30 eV.", "The remaining notes are on the crystal's structure and ground state.", "In its magnetic order, a distortion strains the crystal by up to 0.7%, which is averaged out in the structure that is given."]}, "run_times": {"this_property": ["Our DFT code, r²SCAN single point with density of states (16 atoms, 225 k-points, 1,440-point k-mesh for the density of states, spin-polarised): 2.2 min on 16 vCPUs (AMD EPYC)."]}}